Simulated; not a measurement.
{"formula": "AgZnF5", "space_group": "P-1", "property": "band gap", "method": {"name": "HSE06, without phonons or spin–orbit coupling, but for the values that name the coupling", "program": "dft", "known_error": "In our one test on a compound with trivalent Cu, Ag or Au, the mixed-valent AgO, HSE06's gap was a few tenths of an eV narrower than the measured one, though it often overstates other metals' gaps between d levels."}, "notes": ["HSE06's band edges were sought on its k-mesh, at points where the ground state's bands lie at or near their edges, and where its own levels pointed to a narrower gap. So a place that symmetry doesn't fix is usually taken from those bands, and is only rough.", "Coordinates of k are in the reciprocal axes of the conventional cell."], "structure": {"cell": {"a": 5.007, "b": 6.095, "c": 7.124, "alpha": 100.56, "beta": 88.02, "gamma": 100.27}, "sites": [["Ag", "1a", 0, 0, 0], ["Ag", "1g", 0, 0.5, 0.5], ["Zn", "2i", 0.4795, 0.325, 0.8215], ["F", "2i", 0.2177, 1.0266, 0.7694], ["F", "2i", 0.1797, 0.46, 0.7225], ["F", "2i", 0.2612, 0.8521, 0.0979], ["F", "2i", 0.3127, 0.3729, 0.0825], ["F", "2i", 0.3344, 0.6844, 0.4324]], "relaxed_in": "r²SCAN", "starting_structure": "a calculated one from the Alexandria database"}, "values": {"band_gap_eV": 2.11, "gap_type": "indirect", "valence_top_at": "zone-boundary point k = (0.5, 0, 0.5)", "conduction_bottom_at": "zone-boundary point k = (0.5, −0.5, 0.5)", "least_direct_gap_eV": 2.23, "least_direct_gap_at": "near k = (0.38, 0.06, −0.38)", "band_gap_with_spin_orbit_eV": 2.11}, "ground_state": {"method": "r²SCAN", "program": "dft", "energy_above_hull_meV_per_atom": 46, "band_gap_eV": 0.78, "magnetic_order": "none"}, "notes_on_the_results": {"notes": ["Spin–orbit coupling doesn't change the gap in r²SCAN on this structure, and so is taken not to change HSE06's.", "In hindsight, the test on AgO probably shows no error of HSE06's."]}, "run_times": {"this_property": ["HSE06 single point with band energies (14 atoms, 90 k-points, bands at 7 k-points): 36 s on 16 vCPUs (AMD EPYC).", "r²SCAN+SOC single point with band energies (14 atoms, 80 k-points, with a search for the band edges over many further k-points): 23 s on 16 vCPUs (AMD EPYC).", "Together these used 16 vCPU-minutes.", "Of these, the runs added for a study of the band edges with spin–orbit coupling (methods run: r²SCAN+SOC) used 6.1 vCPU-minutes.", "A calculation may also rest on runs that weren't added for it."]}}